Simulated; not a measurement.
{"formula": "BaCu2GeSe4", "space_group": "P3_121", "property": "point defect", "of": {"defect": "F on Se's site", "site": ["Se", "6c", 0.0372, 0.5317, 0.0517]}, "method": {"name": "HSE06 supercell at one k-point, with the atoms held where r²SCAN+rVV10 left them after a search in PBEsol, and corrected for its size", "program": "VASP 6.6.1, with our DFT code for the band gap and the permittivities, and pydefect 0.10.1 for the correction"}, "notes": ["Charges from +1 to −1 were calculated, in a supercell of 72 atoms whose images lie 11.2 Å apart. There, at one mean-value k-point, away from Γ, VASP relaxed 13 defect structures with PBEsol, and then, with r²SCAN+rVV10, the best at each charge that the defect held. A relaxation stops, often at its first step in the second functional, once it is predicted to gain under 4 meV more in the first or 8 meV in the second, and that gain is counted. One that runs out of steps may have up to 50 meV left. The size correction (after Kumagai and Oba) uses a static permittivity of 11.7 to 11.9 by axis. Of two sites it is on the one that is lowest at a charge of +1, by 0.10 eV in PBEsol. Its other charges were started only there, and on another site its levels may differ.", "Only the nearest neighbours are listed, so longer bonds may be left out.", "The remaining notes are on the crystal's structure and ground state.", "r²SCAN+rVV10 puts Cu's and Ag's filled d levels too high, so such a compound's gap is typically 0.6 to 1.1 eV too narrow, and can close."], "structure": {"cell": {"a": 6.493, "c": 16.159}, "sites": [["Ba", "3a", 0.4508, 0, "1/3"], ["Cu", "6c", 0.0752, 0.4289, 0.4217], ["Ge", "3b", 0.2866, 0, "5/6"], ["Se", "6c", 0.0372, 0.5317, 0.0517], ["Se", "6c", 0.1054, 0.7706, 0.4965]], "relaxed_in": "r²SCAN+rVV10", "starting_structure": "a calculated one from the Materials Project"}, "values": {"host_band_gap_eV": 1.67, "stable_charges": [1, -1], "transition_levels": [{"charges": "+1/-1", "above_valence_band_eV": 0.97, "below_conduction_band_eV": 0.7}]}, "ground_state": {"method": "r²SCAN+rVV10", "program": "our DFT code", "energy_above_hull_meV_per_atom": 10, "magnetic_order": "none"}, "notes_on_the_results": {"notes": ["VASP then ran HSE06 on three of the defect's structures and on the perfect cell, with the atoms held. Those are the states that were stable in r²SCAN or might become so, and the hybrid hasn't tested any other charge. The valence-band top is the perfect cell's highest level, moved by r²SCAN's step from its k-point to the true top, and the gap of 1.7 eV is HSE06's by our DFT code.", "As the Fermi level rises through the gap, the defect's charge goes from +1 to −1. (+1/−1) lies 0.97 eV above the valence-band top and 0.70 eV below the conduction-band bottom. It takes more than one electron at once (negative U), and there the charge 0 lies 0.65 eV higher.", "Counting from the valence-band top, the study from r²SCAN+rVV10's energies, in the same gap, has (+1/−1) at 0.81 eV.", "At a charge of +1, it has 1 Ge at 1.84 Å and 1 Ba at 2.92 Å, where Se had 1 Ge at 2.38 Å, 2 Cu at 2.42 to 2.48 Å and 2 Ba at 3.33 to 3.37 Å (of which 1 Ba is now 3.94 Å away and 2 Cu are now 3.23 to 3.47 Å away), and lies 0.8 Å off the site. At a charge of −1, it has 1 Cu at 1.98 Å and 1 Ba at 2.46 Å, where Se had 1 Ge at 2.38 Å, 2 Cu at 2.42 to 2.48 Å and 2 Ba at 3.33 to 3.37 Å (of which 1 Ba is now 4.23 Å away, 1 Cu is now 3.66 Å away and 1 Ge is now 3.07 Å away), and lies 1.4 Å off the site."], "on_the_method": {"known_error": "Twenty donors' levels were 0.13 eV from measured ones on average, but the eight deeper than 0.1 eV were 0.3 off and the worst 1.2."}}, "run_times": {"this_property": ["Our DFT code, r²SCAN single point, 2 runs (24 atoms): 37 s (36 k-points) and 69 s (72 k-points) on 4 vCPUs (AMD EPYC).", "Our DFT code, r²SCAN single point with band energies, 2 runs (24 atoms, 50 k-points): 24 s (bands at 7 k-points) and 50 s (bands at 51 k-points) on 16 vCPUs (AMD EPYC).", "Our DFT code, r²SCAN single point with band energies (24 atoms, 50 k-points, bands at 3 k-points): 61 s on 4 vCPUs (AMD EPYC).", "Our DFT code, HSE06 single point with band energies (24 atoms, 36 k-points, bands at 3 k-points): 4.2 min on 32 vCPUs (AMD EPYC).", "Our DFT code, r²SCAN single point with band energies (24 atoms, 50 k-points, bands at 4 k-points): 36 s on 4 vCPUs (AMD EPYC).", "Our DFT code, r²SCAN DFPT Γ-point phonons, permittivity and Born charges with their ground state (24 atoms, 50 k-points, 147-point k-mesh for the density and further k-points of its own for the field's response): 8.6 min on 16 vCPUs (AMD EPYC).", "pydefect, finite-size charge corrections, 17 runs: 2 to 4 s each on 4 vCPUs, summing to 40 s.", "Its runs, timed or not, include those on the perfect crystal, and the semilocal search for the defect's structures."]}}